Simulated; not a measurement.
{"step": "Ni(CH2CHCH2)(Cp)* → Ni(CH2CHCH2)* + (Cp)*", "covered_by": "H*, 8 in the cell, or 7.6 a nm²", "abbreviations": {"Cp": "cyclopentadienyl, C5H5"}, "face": "δ-Ni₂Si(100)", "about": "Part of a network of reactions for the thermal atomic layer deposition of Ni2Si on itself. The slab was cut from the crystal at rev-vdW-DF2's lattice (a = 5.016, b = 3.715, c = 7.040 Å), and is 6.9 Å thick, with its lowest 44% of atoms held and Ni outermost. In rev-vdW-DF2 it had the lowest surface energy, by only 1 to 3%, of 57 endings of 9 low-index faces that aren't polar, each in its smallest cell, at chemical potentials midway between those of the film's equilibria with its two neighbouring solids. In rev-vdW-DF2's tests of this slab with Cl, CO and an adatom, a finer k-mesh than the energies' moved an energy of adsorption by up to 0.007 eV (0.5%), a wider cell (where the site was the same) by 0.009 eV (0.7%), and more held layers by 0.07 eV (5.0%), where the percentages are of those energies' mean size. The film is taken to be this form of the crystal, though it may grow in another, or be amorphous.", "method": "Plane-wave PAW DFT in our DFT code. rev-vdW-DF2 made the structures and vibrations, from starts that learned potentials proposed, and r²SCAN+rVV10, optB88-vdW and RPBE are single points on those structures. optB88-vdW is close kin to rev-vdW-DF2, so their agreement shows little. RPBE has no dispersion, so it binds large fragments too weakly, to the slab and to each other. A star marks what is adsorbed. Energies are electronic, with no zero-point energy unless they say so. PET-MAD ran with D3 dispersion. The slab is Ni48Si24, with its lowest 32 atoms held, in a cell of 1.05 nm² by 22.5 Å, with a dipole correction. Its k-mesh is 2×2 shifted for structures and 3×3 for energies, which are extrapolated from a Gaussian smearing of 0.2 eV. Each energy had a search for lower electronic states. rev-vdW-DF2's also tested for a magnet, and the other methods have spin only where it found one. In a bond or a structure the slab's atoms are marked (s) and the layer's (l), and z is from the slab's highest atom under the layer alone. Atoms count as bonded within 1.22 times the sum of their covalent radii plus 0.1 Å, and hollows of different stacking aren't told apart. Wavenumbers are with the slab held still, so by the reduced mass the stretch of a bond to one of its atoms is too low, by up to about half where that atom is much the lighter. The layer is held still too, so the stretch of a heavy atom's bond to one of its light atoms can be several times too low. The layer's copies are spectators, and whatever the equation names is added to them. Every structure has that same count, which stay whole on the slab but are arranged anew, and its energy is taken against the layer alone, as its own search arranged it, which needn't be the lowest way. What is added can squeeze the spectators into the rest of a small cell, which can cost more than on a wide face at this coverage. Only a metal atom that is added, bare or in a complex, may bond to spectators, and not if one of its ligands is their like. Any other bond to one counts as another species, and so as another step. Whether such a layer would form, or last at a process's temperature, isn't tested here. Each reactant and product is at its lowest found, in a cell of its own with the whole layer. But Ni(CH2CHCH2)(Cp)* was sought by landing the free molecule, so a lower form may lie behind a barrier. A path may pass through such a form, and the values still count from the given one.", "the_layer_alone_in_rev-vdW-DF2": {"copies_by_their_bonds": {"H to 2 Ni": 4, "H to 1 Ni and 1 Si": 4}}, "search": "The learned potential PET-MAD began 32 scans, tried tops in 64 further arrangements of the spectators, and refined the lowest. DFT tried 2 of its lowest paths, and a lower one may exist. Moves between sites, of the spectators too, are taken to be faster than the step.", "known_errors": ["Against 15 barriers of small molecules on Ru, Rh, Ir and NiAl, derived from measurements (three are those of functionals that match molecular beams, one of them RPBE), the mean absolute error was 0.41 eV (46% of the mean size) in rev-vdW-DF2, 0.50 (55%) in r²SCAN+rVV10, 0.35 (39%) in optB88-vdW and 0.16 (18%) in RPBE. On average rev-vdW-DF2 put the 7 from the gas 0.56 eV (77%) too low, the 5 splittings on the surface 0.29 eV (31%) too low and the 3 recombinations 0.28 eV (22%) too high. In rev-vdW-DF2, 29 differences between them of over 0.2 eV (0.87 on average) were 58% off, and 86% had the right sign. So rev-vdW-DF2 missed our pass mark (0.2 eV and 25%, with differences under 50% off and 85% right in sign). RPBE met it. Trends between faces are barely tested. No measured case had a halogen, a precursor or a large ligand, or was on Mo or a silicide.", "In all 26 whole reactions that were checked against tabulated enthalpies (of metal halides, carbonyls and RuO₄), all four methods put the way from the gaseous precursor to the film too far uphill, by a mean 1.6 to 1.9 eV a molecule (47% to 57% of the mean size). Their spread doesn't show this error, and how it's shared among the steps is unknown.", "That check is of clean faces. Among spectators only two values were checked, water's binding among O on Ru and CO's barrier to burning among O on Rh (with 0.44 of a layer, against the measured 0.5), and the mean absolute error was 0.18 eV (20% of the mean size) in rev-vdW-DF2, 0.33 (37%) in r²SCAN+rVV10, 0.18 (21%) in optB88-vdW and 0.27 (30%) in RPBE. These are too few for a pass.", "A lower arrangement may exist. A fragment that is no step's reactant has seldom had such a start.", "Of 161 random states and tops on covered faces, a search twice as long from another seed found one lower by over 0.1 eV for 29 (18%), by 1.12 eV at most, and only a higher one for 25. It found one for 1 of the 2 that had none.", "In 14 random cases with no spin in the narrower cells, VASP's r²SCAN+rVV10 gave the saddles' heights over their two ends within 0.008 eV of this program's on average (1.0% of their mean size), and 0.04 eV at worst."], "outcome": "The top is a saddle that was converged on DFT's forces, with a negative curvature along its mode. DFT relaxations from its two sides gave the structures before and after it. Those could stop at 0.05 eV/Å, so either may be a shelf and no true minimum.", "top_above_the_reactants_eV": {"covered": {"rev-vdW-DF2": 0.09, "r²SCAN+rVV10": 0.13, "optB88-vdW": 0.03, "RPBE": 0.06, "range": "0.10 eV, of values near zero (0.10 eV without RPBE)"}, "clean": {"rev-vdW-DF2": 0.27, "r²SCAN+rVV10": 0.26, "optB88-vdW": 0.28, "RPBE": 0.19}}, "top_above_the_free_molecule_eV": {"covered": {"rev-vdW-DF2": -1.81, "r²SCAN+rVV10": -2.13, "optB88-vdW": -1.75, "RPBE": 0.34, "range": "2.47 eV, 164% of their mean size (0.38 eV without RPBE)", "signs": "differ, but only by RPBE's"}, "clean": {"rev-vdW-DF2": -2.98, "r²SCAN+rVV10": -3.3, "optB88-vdW": -2.82, "RPBE": -1.1}}, "rise_of_the_top_from_the_clean_face_eV": {"rev-vdW-DF2": 1.17, "r²SCAN+rVV10": 1.17, "optB88-vdW": 1.07, "RPBE": 1.44, "range": "0.37 eV, 31% of their mean size (0.10 eV without RPBE)", "signs": "agree"}, "entrance": "PET-MAD pressed the molecule through the layer onto the slab and lifted it off in several ways, and DFT relaxed only the highest point of the lowest one or two, with the height of its centre held and springs that keep its bonds from stretching far, which can raise it. A point whose layer then moved by over 0.8 Å is passed over, so the easiest way in may be lower. It lay 3.0 Å from the slab, and at -0.41 eV against the free molecule in rev-vdW-DF2. So no clear barrier over the gas was seen, but the potential may hide one further in.", "rates": {"about": "By transition-state theory, at kT/h over the highest in free energy of the top and the two sides, with no tunnelling, diffusion or count of equivalent paths. Where two fragments meet, a constant is per site, and is to be multiplied by both coverages. The adsorbate's atoms vibrate harmonically on a rigid slab, with imaginary modes and those under 50 cm⁻¹ raised to that, which understates the entropy of what is loosely bound. They leave out the layer's own vibrations and the entropy of its arrangements. The products apart have no energy here, so no rise to them is counted.", "°C": [200, 300, 400], "forward": {"rev-vdW-DF2_zero_point_change_to_the_top_eV": -0.03, "rev-vdW-DF2_prefactor_over_the_top_at_300_°C_per_s": "1.2e+13", "log10_rate_constant_per_s": {"rev-vdW-DF2": [12.4, 12.5, 12.6], "r²SCAN+rVV10": [11.9, 12.2, 12.3], "optB88-vdW": [13.0, 13.0, 13.1], "RPBE": [12.6, 12.8, 12.8], "range": [1.1, 0.8, 0.8], "range_without_RPBE": [1.1, 0.8, 0.8]}}, "from_the_gas": {"about": "Of an ideal gas that is trapped at every collision, and then either leaves or takes this step, on 15 sites a nm². It assumes a free way to where the path begins, which may be a ready hole in the layer, so the real chance may be orders of magnitude lower.", "collisions_per_site_and_s_at_10_Pa": [6300.0, 5700.0, 5300.0], "log10_chance_per_collision_if_the_way_in_is_free": {"rev-vdW-DF2": [0.0, 0.0, 0.0], "r²SCAN+rVV10": [0.0, 0.0, 0.0], "optB88-vdW": [0.0, 0.0, 0.0], "RPBE": [-9.7, -9.0, -8.5], "range": [9.7, 9.0, 8.5], "range_without_RPBE": [0.0, 0.0, 0.0]}}}, "in_rev-vdW-DF2": {"apart": {"Ni(CH2CHCH2)(Cp)*": "Ni to 4 Ni and 2 Si; C to 2 Ni; C to 1 Ni (×5)"}, "along_the_path": {"before": {"eV_against_the_top_on_the_structures_mesh": -0.12, "parting_Ni1–C12_Å": 2.18, "bonded": "Ni to 3 Ni and 2 Si; C to 2 Ni; C to 1 Ni (×4)"}, "top": {"eV_against_the_top_on_the_structures_mesh": 0.0, "parting_Ni1–C12_Å": 2.35, "bonded": "Ni to 2 Ni and 2 Si; C to 2 Ni; C to 1 Ni (×4)"}, "after": {"eV_against_the_top_on_the_structures_mesh": -0.08, "parting_Ni1–C12_Å": 3.08, "bonded": "Ni to 4 Ni and 2 Si; C to 2 Ni; C to 1 Ni (×4)"}}, "at_the_top": {"bonds_to_the_slab_Å": {"Ni1–Si(s)": [2.3, 2.3], "Ni1–Ni(s)": [2.55, 2.62], "C2–Ni(s)": [2.07, 2.27], "C5–Ni(s)": [2.17], "C10–Ni(s)": [2.11], "C14–Ni(s)": [2.34], "C16–Ni(s)": [2.13]}, "own_bonds_Å": {"C2–C5": 1.43, "Ni1–C7": 2.08, "C5–C7": 1.43, "Ni1–C12": 2.35, "C10–C12": 1.45, "C12–C14": 1.45, "C14–C16": 1.44, "C10–C18": 1.42, "C16–C18": 1.42}, "bader_charge_e": -0.49, "bader_charges_e": {"Ni1": 0.14, "C2": -0.22, "C5": -0.08, "C7": -0.15, "C10": -0.13, "C12": -0.14, "C14": -0.13, "C16": -0.12, "C18": -0.04}, "work_function_eV": {"the_layer_alone": 5.42, "with_it": 4.21}, "wavenumbers_cm-1": "26i 75 83 101 138 166 173 190 208 214 225 295 298 340 423 462 564 579 684 706 712 715 734 756 803 820 849 862 911 950 956 970 977 1004 1035 1042 1064 1180 1208 1234 1287 1308 1347 1375 1386 1395 1452 2730 3002 3009 3062 3080 3085 3087 3127 3129 3146", "to_the_nearest_spectators_Å": ["H3–H(l) 2.19", "H9–H(l) 2.24", "H3–H(l) 2.40"], "structure_Å": "Ni1 0.00 0.00 0.62; C2 -0.36 -3.64 1.61; H3 -1.39 -3.87 2.00; H4 0.34 -4.47 1.76; C5 0.12 -2.34 1.94; H6 1.19 -2.28 2.18; C7 -0.68 -1.18 2.19; H8 -0.36 -0.56 3.04; H9 -1.76 -1.33 2.15; C10 1.18 2.97 2.12; H11 0.64 3.86 2.45; C12 0.63 1.63 2.19; H13 -0.34 1.43 2.63; C14 1.76 0.70 2.18; H15 1.73 -0.30 2.59; C16 2.96 1.48 2.10; H17 3.96 1.11 2.35; C18 2.59 2.86 2.11; H19 3.29 3.69 2.13; Ni(s) -0.68 -0.72 -1.81; Ni(s) 1.04 1.15 -1.41; Si(s) -1.18 1.50 -0.66; Si(s) 1.54 -1.05 -0.73; Ni(s) -0.06 -2.68 -0.19; Ni(s) -2.09 -4.23 0.26; Ni(s) 0.40 3.03 0.16; Ni(s) 2.94 0.60 0.17; H(l) -3.18 -3.18 0.96; H(l) -3.59 -0.85 0.94; H(l) -2.92 -5.40 0.96"}}, "notes": ["Ni(CH2CHCH2)(Cp)* is bound differently on the clean face (Ni to 3 Ni and 2 Si; C to 2 Ni; C to 1 Ni (×5)), so the two faces' values are of unlike states.", "The two faces' tops are bound in unlike ways, so their difference includes a change of path.", "In RPBE the reactant lies above the free molecule at this structure, so barriers and rates from that state mean little there."], "doubts": ["Some of these results are doubtful; see the notes after them."], "notes_on_the_results": {"doubts": ["Ni(CH2CHCH2)(Cp)* has a ring that lies on the surface, and holds its Ni by only one carbon, so it's well on the way to splitting.", "Ni(CH2CHCH2)(Cp)* on the clean face has a ring that lies on the slab, and holds its Ni by only one carbon, so it's well on the way to splitting."]}, "run_times": ["a search for a fragment's layers with the learned potential PET-MAD (97 atoms): 1,831 s on 16 vCPUs (AMD EPYC).", "anneals by molecular dynamics, and relaxations with a learned potential, and not DFT (80 atoms): 147 s on one shared H100.", "relaxations with a learned potential, and not DFT (80 atoms): 1 s on one shared H100.", "rev-vdW-DF2 relaxation of a slab in our DFT code, 5 runs (80 atoms): 53 to 175 s each on 16 vCPUs (AMD EPYC, Intel Xeon).", "rev-vdW-DF2 single point on a slab in our DFT code, with a search for lower electronic states, 3 runs (80 to 99 atoms): 20 to 348 s each on 16 vCPUs (AMD EPYC).", "a search for a fragment's poses with the learned potential PET-MAD (91 atoms): 1,487 s on 16 vCPUs (AMD EPYC).", "a search for a step's saddles with the learned potential PET-MAD, 2 runs (91 to 99 atoms): 764 to 2,224 s each on 16 vCPUs (AMD EPYC, Intel Xeon).", "a search for a fragment's poses among spectators with the learned potential PET-MAD (99 atoms): 1,160 s on 16 vCPUs (AMD EPYC).", "rev-vdW-DF2 search for a saddle and its ends in our DFT code, with the learned potential PET-MAD choosing the steps (99 atoms): 641 s on 16 vCPUs (AMD EPYC).", "r²SCAN+rVV10 single point on a slab in our DFT code, with a search for lower electronic states, 2 runs (80 to 99 atoms): 158 to 259 s each on 16 vCPUs (AMD EPYC, Intel Xeon).", "optB88-vdW single point on a slab in our DFT code, with a search for lower electronic states, 2 runs (80 to 99 atoms): 33 to 62 s each on 16 vCPUs (AMD EPYC, Intel Xeon).", "RPBE single point on a slab in our DFT code, with a search for lower electronic states, 2 runs (80 to 99 atoms): 46 to 92 s each on 16 vCPUs (AMD EPYC, Intel Xeon).", "rev-vdW-DF2 force constants of an adsorbate by finite differences in our DFT code, 4 runs (99 atoms): 406 to 1,028 s each on 16 vCPUs (AMD EPYC, Intel Xeon)."]}